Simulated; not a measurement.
{"case": "Tl in place of Si at the interface of GaP on Si(001)", "method": "The results below are calculated by density functional theory, and not measured. Each follows the name of its functional. The learned potential PET-MAD relaxed 106 starting structures. From its lowest and displacements of the best, r²SCAN in our DFT code (PAW, 500 eV, Gaussian smearing of 0.1 eV) relaxed 13 to 0.02 eV/Å on a shifted 3×3 k-mesh, and gave the listed sites' values on 7×7. The cell keeps the clean superlattice's size. HSE06, also in our DFT code, ran on the whole cell at r²SCAN's structures. Its value is its difference from r²SCAN on 3×3, added to r²SCAN's. Taking that on 2×2 instead moves the energies and shifts that are given by up to 0.02 eV. Band edges are the bulk crystal's in the same functional, placed in the cell by the potential at its atoms. For the lower density, only each region's lowest site, and any undistorted rival of a distorted one, were relaxed again by r²SCAN in a wider cell, with spin where they had it and values on 4×4. The meshes leave a change of under about 0.03 eV between the densities unresolved. A site has spin only where a moment is given. Nothing has spin–orbit coupling.", "check_against_measurements": "Eight partition energies, of B, P and As between Si or Ge and SiGe and of Be and Zn at junctions on GaAs and InP, were compared with values worked out from measured concentrations, after scaling to the measured alloy where that differed. r²SCAN had the preferred side right in all eight and missed them by 0.05 eV (root mean square), and HSE06 by 0.07 eV, against 0.12 eV for guessing no preference. Arsenic was tested only against Ge, and the values on Si are means over two ordered alloys, of which that with 25% Ge gave P no preference. No measurement tested the segregation energies to the interface itself, the shifts, the offsets, any interstitial, any other dopant or host, or any other sort of junction.", "numerical_checks": "In 13 cases at such junctions, r²SCAN single points in VASP came within 0.02 eV of our DFT code's for one segregation energy each and any shift, and a finer k-mesh moved those by up to 0.02 eV. A longer search found no lower site for that energy. In eight more, with Li, Na, Cu, Br, Tl, Pb, Sc and Cd, r²SCAN in VASP came within 0.03 eV.", "limits": "This is one ordered interface at 0 K, with one dopant atom in each cell. It has no steps, dislocations, vacancies, clusters or second phases, which can dominate a real sample, and nothing tests whether so much of the dopant would dissolve.", "interface": "Calculated figures here are r²SCAN's, unless another method is named. The cell is a coherent (001) superlattice of 27 Å of Si and 27 Å of GaP, in the diamond and zinc-blende structures, at r²SCAN's lattice constant of Si (a = 5.444 Å). The GaP is compressed by 0.1% in the plane. Each interface has one plane of Si and Ga in a chequered pattern, between a plane of Si and one of P, which keeps it neutral. The atoms and the period were relaxed in r²SCAN from the ideal lattice's sites. No other arrangement was tried, and there are no dislocations.", "definitions": "The segregation energy is that of the cell with Tl on the lowest site found at the interface, less that with it on the lowest found in one side's interior, both in place of Si. It is negative where the dopant prefers the interface, which reaches from about 3.4 Å under the boundary to 3.4 Å over it. The boundary is the height at which Si, below, meets GaP. The energies in sites count from that lowest site at the interface. Every cell is neutral and has one dopant, so in an interior too the dopants form a sheet. Its carriers can pass to the other side, 1 to 2 nm away, so that reference isn't a bulk crystal's at a set Fermi level. The shift is the rise that the dopant gives to the bands of GaP against those of Si, from the electrostatic potential at each side's deep atoms, followed along its slope to the boundary. Only one of the cell's two interfaces is doped. An offset is the edge of GaP less that of Si. Tl was also tried as an interstitial, with DFT only where the potential put that near the lowest. Sites that replace different atoms are compared at the chemical potentials that the crystals Si and GaP set. It wasn't tried in place of Ga or P, where it may lie lower.", "dopant_density_in_1e14_per_cm2": 1.69, "segregation_energy_eV": {"from the interior of Si": {"r2SCAN": -0.61, "HSE06": -0.7}}, "band_offset_shift_eV": {"r2SCAN": null, "HSE06": null}, "lowest_site_at_the_interface": {"relaxed_in": "r2SCAN", "place": "the first atomic layer of Si", "sort": "in place of Si", "height_over_the_boundary_A": 0.0, "neighbours": "2 P at 2.55 Å and 2 Si at 2.59 Å", "replaces_atom": 79}, "band_offsets_eV": {"r2SCAN": {"clean": {"valence": -0.71, "conduction": 0.36}}, "HSE06": {"clean": {"valence": -0.76, "conduction": 0.32}}}, "at_a_lower_density_in_r2SCAN": {"dopant_density_in_1e14_per_cm2": 0.84, "segregation_energy_eV": {"from the interior of Si": -0.7}, "band_offset_shift_eV": null, "neighbours_at_the_interface": "2 Si at 2.55 Å and 2 P at 2.57 Å"}, "sites": [{"relaxed_in": "r2SCAN", "place": "the interior of Si", "sort": "in place of Si", "height_over_the_boundary_A": -15.0, "neighbours": "4 Si at 2.55 to 2.56 Å", "replaces_atom": 33, "counts_as_the_interface": false, "energy_eV": {"r2SCAN": 0.61, "HSE06": 0.7}}, {"relaxed_in": "r2SCAN", "place": "the seventh atomic layer of Si", "sort": "in place of Si", "height_over_the_boundary_A": -8.1, "neighbours": "4 Si at 2.56 Å", "replaces_atom": 53, "counts_as_the_interface": false, "energy_eV": {"r2SCAN": 0.61}}, {"relaxed_in": "r2SCAN", "place": "the third atomic layer of Si", "sort": "in place of Si", "height_over_the_boundary_A": -2.7, "neighbours": "4 Si at 2.51 to 2.59 Å", "replaces_atom": 69, "counts_as_the_interface": true, "energy_eV": {"r2SCAN": 0.62}, "band_offset_shift_eV": {"r2SCAN": null}}, {"relaxed_in": "r2SCAN", "place": "the second atomic layer of Si", "sort": "in place of Si", "height_over_the_boundary_A": -1.4, "neighbours": "3 Si at 2.50 to 2.56 Å and 1 Ga at 2.62 Å", "replaces_atom": 73, "counts_as_the_interface": true, "energy_eV": {"r2SCAN": 0.51}, "band_offset_shift_eV": {"r2SCAN": null}}, {"relaxed_in": "r2SCAN", "place": "the first atomic layer of Si", "sort": "in place of Si", "height_over_the_boundary_A": 0.0, "neighbours": "2 P at 2.55 Å and 2 Si at 2.59 Å", "replaces_atom": 79, "counts_as_the_interface": true, "energy_eV": {"r2SCAN": 0.0, "HSE06": 0.0}, "band_offset_shift_eV": {"r2SCAN": null, "HSE06": null}}], "change_in_an_electrons_potential_energy": {"about": "In r²SCAN, with the dopant on that lowest site: the median over the other atoms in slices of 4 Å, against the deep atoms of Si.", "height_over_the_boundary_A": [-25, -22, -18, -14, -10, -5, -2, 2, 5, 10, 14, 18, 22, 26], "eV": [0.06, 0.04, 0.02, 0.0, -0.02, -0.05, 0.0, 0.28, 0.24, 0.22, 0.18, 0.15, 0.11, 0.08]}, "why_null": ["For r²SCAN's shift, HSE06's shift, the lower density's shift and a shift in sites: the doped cell has a partly filled band or bent bands, so that the shift depends on where it's read."], "structures": {"about": "Cartesian positions in Å, both relaxed in r²SCAN. The doped one has the lowest site at the interface, and began from PET-MAD's relaxed structure. Atoms count from 1.", "cell": [[7.6995, 0.0, 0.0], [0.0, 7.6995, 0.0], [0.0, 0.0, 54.4692]], "boundary_z": 26.53, "clean": ["Si 1.954 0.000 0.697", "Si 5.804 3.850 0.697", "Si 5.744 0.000 0.697", "Si 1.895 3.850 0.697", "Si 1.924 1.925 2.053", "Si 5.774 5.775 2.053", "Si 1.924 5.775 2.053", "Si 5.774 1.925 2.053", "Si 3.849 1.946 3.414", "Si -0.001 5.796 3.414", "Si 3.849 5.754 3.414", "Si -0.001 1.904 3.415", "Si -0.001 0.000 4.793", "Si 3.849 3.850 4.792", "Si 3.849 0.000 4.757", "Si -0.001 3.850 4.757", "Si 1.932 0.000 6.136", "Si 5.782 3.850 6.136", "Si 5.766 0.000 6.136", "Si 1.917 3.850 6.136", "Si 1.924 1.925 7.497", "Si 5.774 5.775 7.497", "Si 1.924 5.775 7.497", "Si 5.774 1.925 7.497", "Si 3.849 1.928 8.858", "Si -0.001 5.778 8.858", "Si 3.849 5.772 8.858", "Si -0.001 1.922 8.857", "Si -0.001 0.000 10.221", "Si 3.849 3.850 10.221", "Si 3.849 0.000 10.216", "Si -0.001 3.850 10.216", "Si 1.925 0.000 11.580", "Si 5.775 3.850 11.580", "Si 5.773 0.000 11.580", "Si 1.923 3.850 11.580", "Si 1.924 1.925 12.941", "Si 5.774 5.775 12.941", "Si 1.924 5.775 12.941", "Si 5.774 1.925 12.941", "Si 3.849 1.924 14.302", "Si -0.001 5.774 14.302", "Si 3.849 5.775 14.302", "Si -0.001 1.926 14.302", "Si -0.001 0.000 15.661", "Si 3.849 3.850 15.661", "Si 3.848 0.000 15.665", "Si -0.001 3.850 15.665", "Si 1.921 0.000 17.024", "Si 5.771 3.850 17.024", "Si 5.776 0.000 17.024", "Si 1.927 3.850 17.024", "Si 1.924 1.925 18.385", "Si 5.774 5.775 18.385", "Si 1.924 5.775 18.385", "Si 5.773 1.925 18.385", "Si 3.849 1.917 19.746", "Si -0.001 5.767 19.746", "Si 3.849 5.783 19.746", "Si -0.001 1.933 19.746", "Si -0.001 0.000 21.089", "Si 3.849 3.850 21.089", "Si 3.849 0.000 21.125", "Si -0.001 3.850 21.125", "Si 1.903 0.000 22.467", "Si 5.753 3.850 22.467", "Si 5.795 0.000 22.467", "Si 1.945 3.850 22.467", "Si 1.924 1.925 23.829", "Si 5.774 5.774 23.829", "Si 1.924 5.775 23.829", "Si 5.774 1.925 23.829", "Si 3.849 1.894 25.184", "Si 0.000 5.745 25.184", "Si 3.849 5.803 25.184", "Si -0.001 1.954 25.185", "Ga -0.001 0.000 26.506", "Ga 3.849 3.849 26.506", "Si 3.849 -0.001 26.549", "Si 0.000 3.850 26.549", "P 1.971 0.000 27.891", "P 5.821 3.850 27.890", "P 5.727 0.000 27.891", "P 1.877 3.849 27.891", "Ga 1.924 1.924 29.258", "Ga 5.774 5.775 29.259", "Ga 1.925 5.774 29.259", "Ga 5.774 1.925 29.258", "P 3.849 1.945 30.623", "P 0.000 5.795 30.623", "P 3.850 5.754 30.623", "P -0.001 1.904 30.623", "Ga 0.000 0.000 32.006", "Ga 3.849 3.850 32.006", "Ga 3.849 0.000 31.971", "Ga 0.000 3.850 31.971", "P 1.932 0.000 33.353", "P 5.782 3.850 33.353", "P 5.767 0.000 33.353", "P 1.917 3.850 33.353", "Ga 1.925 1.925 34.718", "Ga 5.774 5.775 34.718", "Ga 1.925 5.775 34.718", "Ga 5.774 1.925 34.718", "P 3.850 1.927 36.082", "P 0.000 5.777 36.082", "P 3.849 5.773 36.082", "P 0.000 1.923 36.082", "Ga 0.000 0.000 37.448", "Ga 3.849 3.850 37.448", "Ga 3.850 0.000 37.445", "Ga 0.000 3.850 37.445", "P 1.925 0.000 38.811", "P 5.775 3.850 38.811", "P 5.774 0.000 38.811", "P 1.924 3.850 38.811", "Ga 1.924 1.925 40.176", "Ga 5.774 5.775 40.176", "Ga 1.924 5.775 40.176", "Ga 5.774 1.925 40.176", "P 3.849 1.925 41.540", "P 0.000 5.774 41.540", "P 3.849 5.775 41.540", "P 0.000 1.926 41.540", "Ga -0.001 0.000 42.903", "Ga 3.849 3.850 42.903", "Ga 3.849 0.000 42.906", "Ga 0.000 3.850 42.906", "P 1.922 0.000 44.269", "P 5.772 3.850 44.269", "P 5.776 0.000 44.269", "P 1.926 3.850 44.269", "Ga 1.924 1.925 45.634", "Ga 5.774 5.775 45.634", "Ga 1.924 5.775 45.634", "Ga 5.774 1.925 45.634", "P 3.849 1.918 46.998", "P -0.001 5.767 46.998", "P 3.849 5.783 46.998", "P -0.001 1.933 46.998", "Ga 0.000 0.000 48.345", "Ga 3.849 3.850 48.345", "Ga 3.849 0.000 48.380", "Ga -0.001 3.850 48.380", "P 1.904 0.000 49.728", "P 5.753 3.850 49.728", "P 5.794 0.000 49.728", "P 1.945 3.850 49.728", "Ga 1.924 1.925 51.093", "Ga 5.774 5.775 51.093", "Ga 1.924 5.775 51.093", "Ga 5.774 1.925 51.092", "P 3.849 1.878 52.460", "P -0.001 5.728 52.461", "P 3.849 5.822 52.461", "P -0.001 1.972 52.460", "Ga -0.001 0.001 53.845", "Ga 3.849 3.850 53.845", "Si 3.849 0.000 53.802", "Si -0.001 3.850 53.802"], "doped": ["Si 1.975 -0.004 0.640", "Si 5.825 3.846 0.640", "Si 5.765 -0.004 0.640", "Si 1.916 3.846 0.640", "Si 1.945 1.921 1.991", "Si 5.795 5.771 1.991", "Si 1.945 5.771 1.991", "Si 5.795 1.921 1.991", "Si 3.870 1.943 3.347", "Si 0.020 5.792 3.348", "Si 3.870 5.750 3.347", "Si 0.020 1.900 3.348", "Si 0.020 -0.004 4.722", "Si 3.870 3.846 4.722", "Si 3.870 -0.004 4.685", "Si 0.020 3.846 4.686", "Si 1.953 -0.004 6.059", "Si 5.803 3.846 6.060", "Si 5.786 -0.003 6.059", "Si 1.937 3.846 6.060", "Si 1.945 1.921 7.416", "Si 5.794 5.772 7.416", "Si 1.945 5.772 7.416", "Si 5.794 1.921 7.416", "Si 3.870 1.924 8.774", "Si 0.020 5.775 8.772", "Si 3.870 5.769 8.774", "Si 0.020 1.917 8.772", "Si 0.020 -0.004 10.132", "Si 3.870 3.846 10.132", "Si 3.870 -0.004 10.129", "Si 0.020 3.846 10.123", "Si 1.945 -0.003 11.488", "Si 5.797 3.846 11.483", "Si 5.794 -0.003 11.488", "Si 1.942 3.846 11.483", "Si 1.942 1.924 12.842", "Si 5.797 5.769 12.842", "Si 1.942 5.769 12.842", "Si 5.797 1.924 12.842", "Si 3.869 1.926 14.194", "Si 0.020 5.769 14.203", "Si 3.869 5.767 14.194", "Si 0.020 1.924 14.203", "Si 0.020 -0.003 15.556", "Si 3.869 3.846 15.557", "Si 3.869 -0.003 15.540", "Si 0.020 3.846 15.567", "Si 1.952 -0.003 16.902", "Si 5.789 3.847 16.921", "Si 5.786 -0.003 16.901", "Si 1.950 3.847 16.921", "Si 1.954 1.911 18.268", "Si 5.784 5.782 18.268", "Si 1.954 5.782 18.268", "Si 5.784 1.911 18.268", "Si 3.869 1.911 19.644", "Si 0.019 5.789 19.603", "Si 3.869 5.782 19.643", "Si 0.019 1.904 19.603", "Si 0.019 -0.003 20.989", "Si 3.868 3.847 20.987", "Si 3.868 -0.003 21.032", "Si 0.018 3.846 20.914", "Si 1.923 -0.003 22.377", "Si 5.828 3.847 22.293", "Si 5.814 -0.003 22.376", "Si 1.907 3.847 22.293", "Si 1.891 1.963 23.703", "Si 5.844 5.731 23.703", "Si 1.891 5.730 23.702", "Si 5.844 1.963 23.702", "Si 3.868 2.069 24.926", "Si 0.018 5.758 25.149", "Si 3.867 5.624 24.926", "Si 0.017 1.935 25.149", "Ga 0.015 -0.003 26.540", "Ga 3.866 3.847 26.551", "Tl 3.861 -0.002 26.475", "Si 0.016 3.846 26.506", "P 1.833 -0.004 28.014", "P 5.854 3.846 27.888", "P 5.894 -0.004 28.012", "P 1.879 3.846 27.888", "Ga 1.900 1.925 29.312", "Ga 5.832 5.767 29.311", "Ga 1.900 5.766 29.312", "Ga 5.831 1.926 29.311", "P 3.866 1.947 30.628", "P 0.016 5.744 30.716", "P 3.866 5.744 30.627", "P 0.016 1.948 30.716", "Ga 0.016 -0.004 32.034", "Ga 3.866 3.846 32.023", "Ga 3.866 -0.004 31.976", "Ga 0.016 3.846 32.085", "P 1.956 -0.004 33.373", "P 5.775 3.846 33.407", "P 5.777 -0.004 33.373", "P 1.957 3.846 33.406", "Ga 1.952 1.913 34.746", "Ga 5.782 5.779 34.747", "Ga 1.952 5.779 34.746", "Ga 5.782 1.913 34.747", "P 3.867 1.916 36.116", "P 0.018 5.776 36.097", "P 3.867 5.777 36.116", "P 0.018 1.916 36.097", "Ga 0.019 -0.003 37.462", "Ga 3.868 3.846 37.465", "Ga 3.868 -0.003 37.476", "Ga 0.019 3.846 37.452", "P 1.940 -0.003 38.827", "P 5.796 3.846 38.820", "P 5.797 -0.003 38.827", "P 1.941 3.846 38.820", "Ga 1.942 1.923 40.181", "Ga 5.796 5.770 40.181", "Ga 1.942 5.770 40.181", "Ga 5.796 1.923 40.181", "P 3.869 1.922 41.539", "P 0.019 5.769 41.543", "P 3.869 5.771 41.539", "P 0.019 1.924 41.543", "Ga 0.020 -0.003 42.896", "Ga 3.870 3.847 42.896", "Ga 3.870 -0.003 42.897", "Ga 0.020 3.846 42.902", "P 1.943 -0.003 44.257", "P 5.792 3.846 44.259", "P 5.796 -0.003 44.257", "P 1.948 3.846 44.259", "Ga 1.945 1.921 45.615", "Ga 5.794 5.772 45.615", "Ga 1.945 5.772 45.615", "Ga 5.794 1.921 45.615", "P 3.870 1.913 46.976", "P 0.020 5.764 46.975", "P 3.870 5.779 46.976", "P 0.020 1.929 46.975", "Ga 0.020 -0.003 48.314", "Ga 3.870 3.846 48.315", "Ga 3.870 -0.003 48.351", "Ga 0.020 3.846 48.350", "P 1.925 -0.003 49.693", "P 5.775 3.846 49.693", "P 5.816 -0.003 49.693", "P 1.966 3.846 49.693", "Ga 1.945 1.922 51.050", "Ga 5.795 5.771 51.050", "Ga 1.945 5.771 51.050", "Ga 5.795 1.922 51.050", "P 3.870 1.875 52.413", "P 0.020 5.724 52.413", "P 3.870 5.818 52.414", "P 0.020 1.968 52.414", "Ga 0.020 -0.004 53.792", "Ga 3.870 3.846 53.792", "Si 3.870 -0.003 53.749", "Si 0.020 3.846 53.749"]}, "run_times": ["r²SCAN relaxation in our DFT code, 21 runs (160 to 320 atoms): 74 to 465 s each on 16 vCPUs (AMD EPYC, Intel Xeon).", "search of the dopant's sites with the learned potential PET-MAD (160 atoms): 311 s on 16 vCPUs (AMD EPYC).", "r²SCAN single point in our DFT code, 17 runs (160 atoms): 34 to 419 s each on 16 vCPUs (AMD EPYC, Intel Xeon).", "run in our DFT code that needed a larger machine, 4 runs (160 atoms): 295 to 434 s each on 60 vCPUs (AMD EPYC, Intel Xeon).", "r²SCAN single point in our DFT code, 5 runs (160 to 320 atoms): 264 to 601 s each on 60 vCPUs (Intel Xeon).", "run in our DFT code that needed a larger machine (160 atoms): 222 s on 16 vCPUs (AMD EPYC).", "HSE06 single point in our DFT code (160 atoms): 172 s on 60 vCPUs (Intel Xeon).", "HSE06 single point in our DFT code, 2 runs (160 atoms): 177 to 213 s each on 32 vCPUs (AMD EPYC).", "HSE06 single point in our DFT code, 3 runs (160 atoms): 110 to 167 s each on 16 vCPUs (AMD EPYC).", "r²SCAN single point in our DFT code, 2 runs (320 atoms): 362 to 434 s each on 32 vCPUs (AMD EPYC).", "r²SCAN band edges of a bulk crystal in our DFT code, 4 runs (2 atoms): 4 to 9 s each on 16 vCPUs (AMD EPYC).", "HSE06 band edges of a bulk crystal in our DFT code, 2 runs (2 atoms): 6 to 13 s each on 16 vCPUs (AMD EPYC)."]}